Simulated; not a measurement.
{"case": "Sn in place of Si at the interface of WSi₂(110) on Si(111)", "method": "The results below are calculated by density functional theory, and not measured. Each follows the name of its functional. The learned potential PET-MAD relaxed 233 starting structures. From its lowest, r²SCAN in our DFT code (PAW, 500 eV, Gaussian smearing of 0.1 eV) relaxed 15 to 0.02 eV/Å on a shifted 3×3 k-mesh, and gave the listed sites' values on 6×6. The slab has a dipole correction. Its two ends are held, at the distance that PET-MAD's relaxation or else the clean cell gave, unless r²SCAN's stress across it was over 0.3 GPa and so reset that. HSE06, also in our DFT code, ran on the whole cell at r²SCAN's structures. Its value is its difference from r²SCAN on 4×4, added to r²SCAN's. Taking that on 3×3 instead moves the energies and shifts that are given by up to 0.02 eV. For 5 of HSE06's sites our DFT code warned that a state with a gap or unpaired electrons might lie lower, which wasn't pursued. Band edges are the bulk crystal's in the same functional, placed in the cell by the potential at its atoms. For the lower density, only each region's lowest site, and any undistorted rival of a distorted one, were relaxed again by r²SCAN in a wider cell, with spin where they had it and values on 3×3. The meshes leave a change of under about 0.03 eV between the densities unresolved. A site has spin only where a moment is given. Nothing has spin–orbit coupling.", "check_against_measurements": "This method failed its check against measurements: r²SCAN missed 14 segregation and partition energies at silicides and germanides by 0.46 eV (root mean square), against 0.28 eV for guessing zero, though nearly all of those rest on one study each and about half weren't at equilibrium. Its shifts at the lowest site missed 22 measured changes in the effective barrier, mostly at unknown densities of dopant, by 0.26 eV, against 0.29 eV for guessing no change, and had the right sign for only 11 of the 15 that were 0.1 eV or more. No measurement tested the segregation energy from the semiconductor's interior, which site is lowest, the barriers themselves, or any value in HSE06 or at the lower density.", "numerical_checks": "In 24 cases at contacts, r²SCAN single points in VASP came within 0.08 eV of our DFT code's for one segregation energy each and any shift, and a finer k-mesh moved those by up to 0.04 eV. A longer search found no lower site for that energy but for a form of Se in Si that only a dense sheet can take. A slab thinner by a fifth moved four dopants' energies at one contact by up to 0.07 eV from the semiconductor's interior and 0.13 eV from the metal's.", "limits": "This is one ordered interface at 0 K, with one dopant atom in each cell. It has no steps, dislocations, vacancies, clusters or second phases, which can dominate a real sample, and nothing tests whether so much of the dopant would dissolve.", "interface": "Calculated figures here are r²SCAN's, unless another method is named. WSi₂ (C11b, space group I4/mmm, with a = 3.21 and c = 7.80 Å before straining) is laid with its (110) face on Si(111), and its [0 0 1] direction along the semiconductor's [1 −1 0]. The semiconductor has r²SCAN's own lattice, and the contact is strained to fit it, by −1.3% along that direction and −2.1% across it. That leaves it under a mean compression of 7.7 GPa, which a relaxed film lacks. That stress raises a dopant's energy inside the contact by about 0.24 eV for each 5 Å³ that it adds, and does the opposite for one that shrinks the crystal. This orientation was picked because it fits a small cell, and needn't be the one in which a real film grows. The Si ends in a plane of 4 Si, with 1 bond between those atoms. The next plane has 1 Si, and the one over it 6 Si and 3 W. At the interface, 1 Si lies off the contact's own sites, and is counted with it. The bonds from the semiconductor to the contact, up to 1.2 times the sum of the covalent radii, are 4 Si–W of 2.58 to 2.68 Å and 3 Si–Si of 2.31 to 2.55 Å. The slab has 29 Å of the semiconductor under 16 Å of the contact. The contact's far face is held on the strained crystal's sites, and is bare. Hydrogen closes every bond of the semiconductor's far face. The learned potential PET-MAD searched over where each crystal ends and how the two lie, with single atoms of W and Si added or removed, and r²SCAN relaxed 7 of its lowest structures. The lowest of those was taken. Short anneals with that potential then found no lower arrangement of the same atoms. The search may have missed a lower structure, and kept only abrupt ones, so any mixing or further reaction of the two crystals is left out. The structure wasn't compared with a measured one.", "definitions": "The segregation energy is that of the cell with Sn on the lowest site found at the interface, less that with it on the lowest found in one side's interior, both in place of Si. It is negative where the dopant prefers the interface, which reaches from about 3.9 Å under the boundary to 3.3 Å over it. The boundary is the height at which Si, below, meets WSi₂. The energies in sites count from that lowest site at the interface. Every cell is neutral and has one dopant, so in an interior too the dopants form a sheet. Its carriers can pass to the other side, 1 to 2 nm away, so that reference isn't a bulk crystal's at a set Fermi level. The shift is the doped cell's barrier for electrons less the clean cell's, from the electrostatic potential at the deep atoms of each side, so that it includes any band bending in the first 1 to 2 nm. The barrier for holes changes by as much the other way. A barrier lies between the Fermi level and a band edge of bulk Si, and is negative where the Fermi level is in that band. Sn was also tried in place of W or as an interstitial, with DFT only where the potential put that near the lowest. Sites that replace different atoms are compared at the chemical potentials that the crystals Si and WSi₂ set.", "warnings": ["Some of these results are doubtful; see the notes after them."], "dopant_density_in_1e14_per_cm2": 1.95, "segregation_energy_eV": {"from the interior of Si": {"r2SCAN": -0.3, "HSE06": -0.3}, "from the interior of WSi₂": {"r2SCAN": -2.45, "HSE06": -2.42}}, "electron_barrier_shift_eV": {"r2SCAN": -0.15, "HSE06": -0.16}, "lowest_site_at_the_interface": {"relaxed_in": "r2SCAN", "place": "the second atomic layer of Si", "sort": "in place of Si", "height_over_the_boundary_A": -1.3, "neighbours": "5 Si at 2.56 to 2.87 Å", "replaces_atom": 75}, "partition_energy_eV": {"inside WSi₂ less inside Si": {"r2SCAN": 2.15, "HSE06": 2.12}}, "barriers_eV": {"r2SCAN": {"clean": {"for electrons": 0.31, "for holes": 0.47}, "doped": {"for electrons": 0.16, "for holes": 0.62}}, "HSE06": {"clean": {"for electrons": 0.44, "for holes": 0.72}, "doped": {"for electrons": 0.28, "for holes": 0.88}}}, "at_a_lower_density_in_r2SCAN": {"dopant_density_in_1e14_per_cm2": 0.49, "segregation_energy_eV": {"from the interior of Si": -0.23, "from the interior of WSi₂": -2.45}, "electron_barrier_shift_eV": -0.03, "neighbours_at_the_interface": "5 Si at 2.55 to 2.99 Å"}, "sites": [{"relaxed_in": "r2SCAN", "place": "the interior of Si", "sort": "in place of Si", "height_over_the_boundary_A": -16.2, "neighbours": "4 Si at 2.50 to 2.54 Å", "replaces_atom": 35, "counts_as_the_interface": false, "energy_eV": {"r2SCAN": 0.3, "HSE06": 0.3}}, {"relaxed_in": "r2SCAN", "place": "the sixth atomic layer of Si", "sort": "in place of Si", "height_over_the_boundary_A": -7.6, "neighbours": "4 Si at 2.50 to 2.54 Å", "replaces_atom": 49, "counts_as_the_interface": false, "energy_eV": {"r2SCAN": 0.28}}, {"relaxed_in": "r2SCAN", "place": "the third atomic layer of Si", "sort": "in place of Si", "height_over_the_boundary_A": -3.5, "neighbours": "4 Si at 2.49 to 2.56 Å", "replaces_atom": 74, "counts_as_the_interface": true, "energy_eV": {"r2SCAN": 0.18, "HSE06": 0.17}, "electron_barrier_shift_eV": {"r2SCAN": 0.01, "HSE06": 0.01}}, {"relaxed_in": "r2SCAN", "place": "the second atomic layer of Si", "sort": "in place of Si", "height_over_the_boundary_A": -1.4, "neighbours": "4 Si at 2.53 to 2.59 Å", "replaces_atom": 71, "counts_as_the_interface": true, "energy_eV": {"r2SCAN": 0.07, "HSE06": 0.06}, "electron_barrier_shift_eV": {"r2SCAN": -0.08, "HSE06": -0.07}}, {"relaxed_in": "r2SCAN", "place": "the second atomic layer of Si", "sort": "in place of Si", "height_over_the_boundary_A": -1.3, "neighbours": "5 Si at 2.56 to 2.87 Å", "replaces_atom": 75, "counts_as_the_interface": true, "energy_eV": {"r2SCAN": 0.0, "HSE06": 0.0}, "electron_barrier_shift_eV": {"r2SCAN": -0.15, "HSE06": -0.16}}, {"relaxed_in": "r2SCAN", "place": "the first atomic layer of Si", "sort": "in place of Si", "height_over_the_boundary_A": -0.5, "neighbours": "3 Si at 2.53 to 2.58 Å and 1 W at 2.83 Å", "replaces_atom": 84, "counts_as_the_interface": true, "energy_eV": {"r2SCAN": 0.09}, "electron_barrier_shift_eV": {"r2SCAN": -0.08}}, {"relaxed_in": "r2SCAN", "place": "the first atomic layer of Si", "sort": "in place of Si", "height_over_the_boundary_A": -0.4, "neighbours": "3 Si at 2.49 to 2.61 Å and 1 W at 2.79 Å", "replaces_atom": 80, "counts_as_the_interface": true, "energy_eV": {"r2SCAN": 0.14}, "electron_barrier_shift_eV": {"r2SCAN": -0.1}}, {"relaxed_in": "r2SCAN", "place": "the interior of WSi₂", "sort": "in place of Si", "height_over_the_boundary_A": 8.9, "neighbours": "5 W at 2.61 to 2.72 Å and 5 Si at 2.61 to 2.71 Å", "replaces_atom": 114, "counts_as_the_interface": false, "energy_eV": {"r2SCAN": 2.45, "HSE06": 2.42}}], "change_in_an_electrons_potential_energy": {"about": "In r²SCAN, with the dopant on that lowest site: the median over the other atoms in slices of 4 Å, against the deep atoms of Si.", "height_over_the_boundary_A": [-29, -26, -22, -17, -13, -10, -6, -2, 2, 6, 10, 15], "eV": [0.0, 0.0, 0.0, 0.0, 0.0, 0.0, -0.01, 0.03, 0.12, 0.14, 0.15, 0.15]}, "structures": {"about": "Cartesian positions in Å, both relaxed in r²SCAN. The doped one has the lowest site at the interface, and began from PET-MAD's relaxed structure. Atoms count from 1.", "cell": [[7.6993, 0.0, 0.0], [-3.8496, 6.6678, 0.0], [0.0, 0.0, 59.8041]], "boundary_z": 37.51, "held_atoms": [1, 2, 8, 9, 15, 16, 22, 23, 29, 30, 31, 32, 119, 120, 121, 122, 123, 124, 131, 132, 133, 134, 135, 136, 143, 144, 145, 146, 147, 148], "clean": ["Si -1.917 3.328 7.995", "Si 0.008 4.440 8.755", "Si 0.008 4.440 11.109", "Si 1.932 5.551 11.896", "Si 1.933 5.552 14.252", "Si -3.842 6.663 15.039", "Si -3.842 6.663 17.396", "Si -3.842 6.662 7.995", "Si 1.932 1.106 8.755", "Si 1.933 1.106 11.110", "Si 3.857 2.218 11.896", "Si 3.858 2.218 14.252", "Si -1.917 3.329 15.039", "Si -1.917 3.329 17.396", "Si 1.932 3.329 7.995", "Si 3.857 4.440 8.755", "Si 3.858 4.440 11.109", "Si -1.917 5.551 11.896", "Si -1.917 5.551 14.253", "Si 0.007 6.663 15.038", "Si 0.007 6.663 17.396", "Si 0.008 6.662 7.995", "Si 5.782 1.106 8.755", "Si 5.782 1.106 11.109", "Si 0.008 2.217 11.896", "Si 0.008 2.218 14.253", "Si 1.932 3.329 15.038", "Si 1.933 3.330 17.395", "H -1.917 3.329 6.500", "H -3.842 6.662 6.500", "H 1.932 3.328 6.500", "H 0.008 6.662 6.501", "Si 1.932 1.108 18.181", "Si 1.932 1.109 20.538", "Si 3.856 2.219 21.325", "Si 3.856 2.220 23.683", "Si -1.920 3.335 24.466", "Si -1.922 3.340 26.822", "Si 0.005 4.444 27.613", "Si 0.004 4.445 29.971", "Si 1.911 5.591 30.746", "Si 0.008 4.441 18.181", "Si 0.008 4.441 20.538", "Si 1.933 5.551 21.326", "Si 1.934 5.550 23.684", "Si -3.841 6.664 24.466", "Si -3.839 6.664 26.823", "Si 1.939 1.096 27.619", "Si 1.947 1.082 29.980", "Si 3.867 2.220 30.745", "Si 5.781 1.107 18.183", "Si 5.781 1.106 20.540", "Si 0.006 2.219 21.325", "Si 0.005 2.219 23.682", "Si 1.929 3.327 24.472", "Si 1.927 3.322 26.831", "Si 3.845 4.443 27.612", "Si 3.831 4.445 29.969", "Si -1.938 5.519 30.772", "Si 3.857 4.441 18.181", "Si 3.858 4.441 20.538", "Si -1.917 5.554 21.322", "Si -1.915 5.556 23.678", "Si 0.010 6.665 24.467", "Si 0.015 6.665 26.824", "Si 5.789 1.119 27.599", "Si 5.799 1.132 29.952", "Si 0.038 2.221 30.750", "Si 1.887 5.627 33.102", "Si 3.840 6.669 33.913", "Si 0.003 0.014 36.265", "Si 1.736 1.448 37.127", "Si 3.879 2.216 33.101", "Si -1.852 3.227 33.946", "Si 5.869 3.005 36.316", "Si -1.022 5.406 37.786", "Si -1.982 5.466 33.137", "Si -0.116 6.657 33.881", "Si 3.622 0.244 36.222", "Si 5.636 0.777 37.225", "Si 0.079 2.212 33.105", "Si 1.988 3.411 33.840", "Si 2.189 3.600 36.156", "Si 4.218 4.480 37.154", "W 4.984 4.603 39.635", "Si 6.257 2.342 39.584", "Si 7.537 0.152 39.631", "W -0.789 5.693 41.884", "Si 0.506 3.461 41.922", "Si 1.779 1.257 41.906", "W 4.990 0.140 44.168", "Si 2.429 4.581 44.174", "Si 3.705 2.371 44.167", "W 4.986 0.156 39.662", "Si 2.445 4.592 39.517", "Si 3.716 2.389 39.593", "W 6.929 1.263 41.903", "Si 4.345 5.689 41.867", "Si 5.622 3.474 41.872", "W 1.144 2.364 44.180", "Si 2.430 0.133 44.178", "Si -0.146 4.594 44.178", "W 1.142 2.345 39.577", "Si 2.429 0.196 39.635", "Si -0.050 4.551 39.697", "W 3.051 3.469 41.887", "Si 4.354 1.252 41.869", "Si 1.788 5.704 41.866", "W 4.992 4.586 44.171", "Si 6.277 2.358 44.178", "Si 7.554 0.147 44.171", "Si 0.308 3.476 37.419", "W 6.917 1.253 46.458", "Si 4.354 5.692 46.459", "Si 5.630 3.482 46.459", "W 1.144 2.364 48.740", "Si 2.431 0.135 48.746", "Si -0.143 4.594 48.747", "W 3.069 3.476 51.020", "Si 4.356 1.247 51.020", "Si 1.782 5.705 51.020", "W 4.994 4.587 53.304", "Si 6.281 2.358 53.304", "Si 7.556 0.148 53.304", "W 3.068 3.476 46.458", "Si 4.355 1.247 46.457", "Si 1.781 5.705 46.459", "W 4.994 4.587 48.739", "Si 6.280 2.358 48.745", "Si 7.556 0.148 48.746", "W -0.780 5.698 51.020", "Si 0.507 3.469 51.020", "Si 1.782 1.260 51.020", "W 4.994 0.142 53.304", "Si 2.431 4.580 53.304", "Si 3.707 2.371 53.304", "W -0.782 5.699 46.459", "Si 0.505 3.470 46.463", "Si 1.782 1.258 46.463", "W 4.994 0.142 48.739", "Si 2.431 4.580 48.745", "Si 3.706 2.371 48.745", "W 6.919 1.253 51.020", "Si 4.356 5.692 51.020", "Si 5.632 3.482 51.020", "W 1.144 2.364 53.304", "Si 2.431 0.135 53.304", "Si -0.143 4.593 53.304"], "doped": ["Si -1.917 3.328 7.843", "Si 0.008 4.440 8.603", "Si 0.001 4.442 10.959", "Si 1.925 5.554 11.746", "Si 1.919 5.556 14.104", "Si -3.857 6.668 14.891", "Si -3.863 6.670 17.250", "Si -3.842 6.662 7.844", "Si 1.932 1.106 8.603", "Si 1.926 1.108 10.958", "Si 3.849 2.220 11.746", "Si 3.844 2.222 14.103", "Si -1.932 3.333 14.889", "Si -1.938 3.335 17.247", "Si 1.932 3.329 7.844", "Si 3.857 4.440 8.603", "Si 3.850 4.442 10.959", "Si -1.925 5.554 11.746", "Si -1.931 5.556 14.104", "Si -0.007 6.668 14.891", "Si -0.014 6.670 17.250", "Si 0.008 6.662 7.844", "Si 5.782 1.106 8.603", "Si 5.775 1.108 10.959", "Si 0.000 2.220 11.746", "Si -0.006 2.222 14.104", "Si 1.918 3.334 14.890", "Si 1.912 3.336 17.249", "H -1.917 3.329 6.348", "H -3.842 6.662 6.349", "H 1.932 3.328 6.349", "H 0.008 6.662 6.349", "Si 1.910 1.114 18.038", "Si 1.904 1.117 20.397", "Si 3.828 2.228 21.184", "Si 3.822 2.231 23.544", "Si -1.955 3.347 24.334", "Si -1.964 3.354 26.695", "Si -0.036 4.458 27.487", "Si -0.043 4.462 29.852", "Si 1.863 5.608 30.642", "Si -0.015 4.447 18.034", "Si -0.021 4.449 20.392", "Si 1.904 5.560 21.176", "Si 1.899 5.561 23.532", "Si -3.880 6.673 24.321", "Si -3.886 6.675 26.678", "Si 1.895 1.111 27.446", "Si 1.896 1.100 29.793", "Si 3.799 2.225 30.596", "Si 5.760 1.114 18.036", "Si 5.754 1.116 20.394", "Si -0.023 2.228 21.183", "Si -0.031 2.231 23.543", "Si 1.894 3.342 24.328", "Si 1.885 3.343 26.687", "Si 3.801 4.458 27.483", "Si 3.779 4.462 29.847", "Si -1.988 5.561 30.623", "Si 3.836 4.447 18.035", "Si 3.831 4.449 20.393", "Si -1.945 5.562 21.181", "Si -1.950 5.565 23.539", "Si -0.022 6.673 24.323", "Si -0.022 6.675 26.680", "Si 5.747 1.130 27.471", "Si 5.750 1.145 29.829", "Si 0.006 2.226 30.607", "Si 1.827 5.648 33.009", "Si 3.774 6.691 33.841", "Si -0.039 0.026 36.219", "Si 1.727 1.438 37.093", "Si 3.794 2.220 32.951", "Si -1.921 3.286 33.622", "Sn 5.785 2.901 36.154", "Si -1.192 5.236 37.665", "Si -2.035 5.552 32.984", "Si -0.164 6.683 33.820", "Si 3.559 0.149 36.201", "Si 5.572 0.544 37.260", "Si 0.042 2.218 32.964", "Si 1.932 3.432 33.748", "Si 2.149 3.565 36.082", "Si 4.069 4.545 37.176", "W 4.973 4.600 39.628", "Si 6.271 2.340 39.587", "Si 7.551 0.156 39.639", "W -0.782 5.690 41.879", "Si 0.513 3.463 41.904", "Si 1.790 1.250 41.891", "W 4.997 0.139 44.168", "Si 2.435 4.579 44.175", "Si 3.711 2.370 44.169", "W 5.011 0.150 39.692", "Si 2.439 4.592 39.543", "Si 3.729 2.369 39.591", "W 6.938 1.265 41.901", "Si 4.356 5.687 41.869", "Si 5.630 3.474 41.873", "W 1.150 2.363 44.176", "Si 2.436 0.132 44.173", "Si -0.140 4.592 44.172", "W 1.157 2.339 39.567", "Si 2.463 0.171 39.578", "Si -0.061 4.585 39.647", "W 3.059 3.466 41.887", "Si 4.357 1.254 41.880", "Si 1.798 5.700 41.879", "W 4.997 4.585 44.171", "Si 6.284 2.358 44.177", "Si 7.562 0.147 44.171", "Si 0.365 3.499 37.456", "W 6.921 1.252 46.457", "Si 4.359 5.691 46.458", "Si 5.634 3.481 46.459", "W 1.146 2.364 48.739", "Si 2.433 0.135 48.746", "Si -0.141 4.593 48.746", "W 3.069 3.476 51.021", "Si 4.356 1.247 51.021", "Si 1.782 5.705 51.021", "W 4.994 4.587 53.304", "Si 6.281 2.358 53.304", "Si 7.556 0.148 53.304", "W 3.072 3.475 46.459", "Si 4.358 1.246 46.458", "Si 1.785 5.703 46.459", "W 4.996 4.587 48.739", "Si 6.283 2.357 48.745", "Si 7.558 0.148 48.745", "W -0.780 5.698 51.021", "Si 0.507 3.469 51.021", "Si 1.782 1.260 51.021", "W 4.994 0.142 53.304", "Si 2.431 4.580 53.304", "Si 3.707 2.371 53.304", "W -0.778 5.698 46.457", "Si 0.509 3.469 46.460", "Si 1.786 1.258 46.460", "W 4.995 0.142 48.739", "Si 2.433 4.580 48.745", "Si 3.708 2.371 48.745", "W 6.919 1.253 51.021", "Si 4.356 5.692 51.021", "Si 5.632 3.482 51.021", "W 1.144 2.364 53.304", "Si 2.431 0.135 53.304", "Si -0.143 4.593 53.304"]}, "notes_on_the_results": {"warnings": ["In r²SCAN the fit leaves WSi₂ under a mean pressure of 7.7 GPa, which can move a misfitting dopant's energy there by tenths of an eV from a relaxed film's."]}, "run_times": ["r²SCAN relaxation in our DFT code, 16 runs (148 atoms): 137 to 297 s each on 16 vCPUs (AMD EPYC).", "search of the dopant's sites with the learned potential PET-MAD (148 atoms): 458 s on 16 vCPUs (Intel Xeon).", "r²SCAN single point in our DFT code, 24 runs (148 atoms): 85 to 440 s each on 16 vCPUs (AMD EPYC, Intel Xeon).", "HSE06 single point in our DFT code, 12 runs (148 atoms): 205 to 378 s each on 32 vCPUs (AMD EPYC).", "r²SCAN relaxation in our DFT code, 4 runs (592 atoms): 763 to 1,907 s each on 60 vCPUs (Intel Xeon).", "r²SCAN single point in our DFT code, 4 runs (592 atoms): 526 to 852 s each on 60 vCPUs (AMD EPYC, Intel Xeon).", "r²SCAN band edges of a bulk crystal in our DFT code, 2 runs (2 atoms): 5 s each on 16 vCPUs (AMD EPYC).", "HSE06 band edges of a bulk crystal in our DFT code (2 atoms): 7 s on 16 vCPUs (AMD EPYC)."]}